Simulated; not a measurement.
{"formula": "Si3N4", "space_group": "P31c", "property": "band gap under pressure", "method": {"name": "r²SCAN, from cells of slightly less and more volume with the shape and atoms relaxed, at 0 K", "program": "dft", "known_error": "In our tests of r²SCAN on nine mostly stiff crystals without moments, the gap's dE/d ln V was on average 1.0 eV from the measured one and its dE/dP 7 meV per GPa, though a soft crystal's error per GPa can be many times that."}, "notes": ["The remaining notes are on the crystal's structure and ground state.", "The gap in r²SCAN is typically 20 to 30% too narrow, by our tests."], "structure": {"cell": {"a": 7.752, "c": 5.619}, "sites": [["Si", "6c", 0.082, 0.5125, 0], ["Si", "6c", 0.0863, 0.8328, 0.2922], ["N", "2a", 0, 0, 0.2928], ["N", "2b", "1/3", "2/3", 0.9445], ["N", "6c", 0.0034, 0.6852, 0.0386], ["N", "6c", 0.0455, 0.3902, 0.2727]], "relaxed_in": "r²SCAN", "starting_structure": "a calculated one from the Materials Project"}, "values": {"gap_slope_with_pressure_meV_per_GPa": 8.8, "gap_slope_with_log_volume_eV": -2.1, "least_direct_gap_slope_with_log_volume_eV": -2.07, "hydrostatic_bulk_modulus_GPa": 240}, "measured": ["The measured bulk modulus is 228.5 GPa, at 295 K, by x-ray diffraction under pressure (Kruger et al., Physical Review B, 1997).", "Crystals usually soften as they warm, so a modulus that is measured at room temperature tends to lie below the true one at 0 K.", "Measured: bulk modulus 248 GPa (α, polycrystal)."], "ground_state": {"method": "r²SCAN", "program": "dft", "energy_above_hull_meV_per_atom": 0, "band_gap_eV": 5.34, "magnetic_order": "none"}, "notes_on_the_results": {"notes": ["With 2% less and more volume (steps of 0.02 in ln V), and the shape and atoms relaxed, the pressure changes by +4.96 and −4.64 GPa, which is a bulk modulus of 240 GPa. Each 1% of volume changes a by 0.34% and c by 0.32%.", "The r²SCAN gap changes by +40 meV when squeezed and by −44 meV when stretched, so dE/d ln V is −2.10 eV and dE/dP is 8.8 meV per GPa.", "The least direct gap changes by +39 meV when squeezed and by −44 meV when stretched, so its dE/d ln V is −2.07 eV and its dE/dP is 8.6 meV per GPa."]}, "run_times": {"this_property": ["r²SCAN relaxation in a fixed cell, 5 runs (28 atoms, 175 k-points): from 20 s (1 step) to 59 s (5 steps) on 16 vCPUs, summing to 2.6 min.", "r²SCAN single point with band energies, 3 runs (28 atoms, 36 k-points): from 6 s to 18 s (both of those: bands at 24 k-points) on 16 vCPUs, summing to 38 s.", "Together these used 51 vCPU-minutes."]}}